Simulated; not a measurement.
{"capacitor": "A film of polar (Pca2₁) HfO₂ (001), 8 cation planes thick, at the polar bulk's lattice, between Nb-ended NbN(111) electrodes", "model": "It's a periodic stack at 0 K, which starts as one domain with abrupt, coherent interfaces, though the search may move their outermost anions. One slab of the electrode joins the film's top to the next image's bottom, which shorts the capacitor. The cell's area is 78.5 Å², each plane has 6 of the film's cations, and the electrodes are strained onto it. Unless a change is named, the film starts stoichiometric, with each face ending in half of a plane of O, one for each outermost cation. Polarisation is counted from the cubic fluorite's, with every O kept between its two planes of cations.", "method": "Plane-wave PAW DFT in VASP 6.6.1 at 520 eV, with 2 irreducible k-points, Gaussian smearing of 0.15 eV and no spin. For each face the learned potential PET-MAD proposed structures, from a basin-hopping search of the registry and the outermost atoms' places, at one orientation of the electrode. Where it found several low ones, they were ranked by three DFT steps each, in a film of 6 cation planes whose middle was held as in the bulk. The whole stack's atoms and its third cell vector were then relaxed in r²SCAN+rVV10, with PET-MAD proposing the steps. Every other method is a single point on that structure. A barrier is the distance from the Fermi level to the film's band edge, extrapolated to its outermost cations along the straight line of the electrostatic potential at its middle's atoms, whose slope is the field. In a polar (001) fluorite that line is fitted with a tail from each face, which falls to 31% a plane, so its field is the one that the middle would have without the faces' distortions. r²SCAN+rVV10's edges are those of a crystal that repeats the film's middle, on a Γ-centred mesh and without spin–orbit coupling. Each other method's edges are those, moved by its difference from r²SCAN+rVV10 in the bulk. r²SCAN+rVV10, PBEsol, LDA and RPBE, whose gaps are too small, are each self-consistent in the whole stack, as is TASK, whose gap is wider. The values with HSE06's edges keep r²SCAN+rVV10's potential and Fermi level in the stack. The polarisation is the Berry phase of the crystal that repeats the middle, and the displacement field adds the electrons' response to the film's field, by PBEsol's optical permittivity. A layer's offset is null where it lacks a fifth or more of the bulk's anions. A contact is a pair within 1.2 times the sum of its covalent radii, and isn't a bond where anions lie between two metals.", "known_errors": "These ideal interfaces miss our marks against measured ones, which are rough, oxidised and full of defects. Our 52 barriers with HSE06's edges are a mean of 0.6 eV (28%) off, counting three that we couldn't calculate as wholly wrong, and their changes between electrodes 0.47 eV (94%), with 71% of signs right. In GaN the Fermi level always came out too near the valence band, by up to 1.2 eV. In our own tests, HSE06 in the whole stack differed from its edges alone by a mean of 0.15 eV, and by up to 0.7 (25%). An electrode twice as thick moved two stacks' barriers by up to 0.07 eV (3%), and Quantum ESPRESSO matched VASP's PBEsol barriers to a mean of 0.01 eV (under 1%). The barriers' changes on switching also miss our mark. Eight are a mean of 0.7 eV (130%) from measured ones, which is worse than guessing no change. SrRuO₃'s screening length on BaTiO₃ is 2.1 and 3.4 times two measured ones. An electrode twice as thick moved two stacks' changes by 0.05 eV (14 and 10%). Faces of nearly the same energy can have very different barriers, and the search can miss a lower one. Between HfO₂, Hf₀.₅Zr₀.₅O₂ and ZrO₂ on one electrode, beyond the usual shift between those films, 30% of the barriers differed by over 0.25 eV (14% of their mean), and the worst by 2.5 eV, which can reverse the change on switching. So such a difference may come from the face that was found, and not from the film or electrode.", "numerical_checks": "The relaxation took 12 DFT points, and left a largest force of 0.027 eV/Å. With the faces' tails fitted, r²SCAN+rVV10's voltage across the film, as the top's barrier less the bottom's, is 0.85 V, where a plain line gives 0.64. A single point with spin ended with moments of up to 0.20 µB, on Nb, and an energy 0.017 eV a cell lower. A finer k-mesh moves PBEsol's barriers by up to 0.006 eV (0.1% of its gap), and the voltage across the film from 0.811 to 0.817 V (by 1%). Spin moves r²SCAN+rVV10's barriers by up to 0.008 eV (0.2% of its gap), and the voltage across the film from 0.847 to 0.858 V (by 1%).", "the_film's_bulk": {"lattice": "stress-free", "atoms_in_its_cell": 12, "that_cell's_r²SCAN+rVV10_edges_A": [5.221, 5.012, 5.035], "angles_deg": [90.0, 90.0, 90.0], "gaps_eV": {"r²SCAN+rVV10": 4.95, "PBEsol": 4.36, "LDA": 4.28, "RPBE": 4.54, "TASK": 5.82, "HSE06": 6.12}, "the_polar_phase's_r²SCAN+rVV10_polarisation_across_the_film_uC_per_cm2": 54.8, "its_PBEsol_optical_permittivity": 5.0}, "the_electrodes": {"crystal": "rock-salt NbN", "face": "Nb-ended NbN(111)", "r²SCAN+rVV10_bulk_a_b_c_A": [4.403, 4.403, 4.403], "principal_strains_to_fit_the_film_percent": [-3.2, -3.4], "atomic_planes": 7, "atoms_in_its_first_plane": {"Nb": 10}}, "on_switching": {"about": "The downward state is the upward one inverted. Each polarity has its own lowest interfaces, so these include any change in their bonding or registry, which a real electrode may not follow. The effective screening length is ε₀ times the barrier's change over the displacement field's, and is negative where that bonding outweighs the imperfect screening.", "either_electrode": {"electron_barrier_with_the_polarisation_pointing_away_less_towards_it_eV": {"r²SCAN+rVV10": -0.85, "PBEsol": -0.81, "LDA": -0.81, "RPBE": -0.83, "TASK": -0.9, "the_methods_agree_in_sign": "yes", "PBEsol_on_a_finer_k-mesh": -0.82, "r²SCAN+rVV10_with_spin": -0.86}, "r²SCAN+rVV10_effective_screening_length_A": -0.059}}, "polarised_upwards": {"outcome": "It stays polar, with 111% of the bulk's polarisation across its middle.", "between_the_outermost_cation_planes_A": 17.5, "barriers_at_the_bottom_and_top_eV": {"HSE06's edges on r²SCAN+rVV10's line-up": {"for_electrons": [1.75, 2.59], "for_holes": [4.44, 3.59]}, "r²SCAN+rVV10": {"for_electrons": [1.32, 2.17], "for_holes": [3.69, 2.84]}, "PBEsol": {"for_electrons": [1.1, 1.91], "for_holes": [3.33, 2.52]}, "LDA": {"for_electrons": [1.04, 1.85], "for_holes": [3.31, 2.49]}, "RPBE": {"for_electrons": [1.22, 2.04], "for_holes": [3.39, 2.57]}, "TASK": {"for_electrons": [1.73, 2.63], "for_holes": [4.16, 3.26]}, "PBEsol_on_a_finer_k-mesh": {"for_electrons": [1.1, 1.92], "for_holes": [3.33, 2.51]}, "r²SCAN+rVV10_with_spin": {"for_electrons": [1.31, 2.17], "for_holes": [3.7, 2.84]}}, "upward_field_in_the_film_MV_per_cm": {"r²SCAN+rVV10": 4.8, "PBEsol": 4.6, "LDA": 4.7, "RPBE": 4.7, "TASK": 5.1}, "r²SCAN+rVV10_in_the_middle": {"upward_polarisation_of_its_structure_at_no_field_uC_per_cm2": 61.0, "upward_displacement_field_uC_per_cm2": 63.1, "strain_across_the_film_percent": -0.3}, "r²SCAN+rVV10_cation_planes_from_the_bottom": {"height_A": [0.0, 2.49, 5.0, 7.52, 10.03, 12.53, 15.03, 17.5], "cations'_offset_above_their_layer's_anions_A": [null, 0.3, 0.31, 0.32, 0.32, 0.32, 0.32, null], "that_offset_in_the_bulk_A": [0.29, 0.29, 0.29, 0.29, 0.29, 0.29, 0.29, 0.29], "states_at_the_Fermi_level_per_eV_and_cation": [0.16, 0.01, 0.00043, 4.8e-05, 5.5e-05, 0.00074, 0.0072, 0.16], "cations'_mean_Bader_charge_e": [2.32, 2.65, 2.65, 2.65, 2.65, 2.65, 2.65, 2.13]}, "r²SCAN+rVV10_interfaces": {"bottom": {"outermost_cations_to_the_electrode's_first_plane_A": 2.85, "that_plane's_buckling_A": 0.22, "outermost_non-metals'_heights_beyond_those_cations_A": {"O": [1.39, 1.42, 1.53, 1.54, 1.55, 1.58]}, "contacts_from_the_film_to_the_electrode": [{"pair": "O–Nb", "per_nm2": 22.9, "shortest_and_mean_A": [2.11, 2.19]}, {"pair": "Hf–Nb", "per_nm2": 24.2, "shortest_and_mean_A": [2.99, 3.45]}], "Bader_charge_of_the_electrode's_nearer_half_e_per_nm2": 4.92, "outermost_non-metals'_mean_Bader_charges_e": {"O": -1.34}, "search": "PET-MAD relaxed 192 structures, and DFT tried 4. In J/m² over the chosen one they had 0.04, 0.00, 0.06, 0.10 in r²SCAN+rVV10, roughly, and -0.08, 0.00, 0.06, 0.14 on PET-MAD."}, "top": {"outermost_cations_to_the_electrode's_first_plane_A": 2.58, "that_plane's_buckling_A": 0.45, "outermost_non-metals'_heights_beyond_those_cations_A": {"O": [0.21, 0.22, 0.52, 0.54, 0.85, 0.93]}, "contacts_from_the_film_to_the_electrode": [{"pair": "O–Nb", "per_nm2": 10.2, "shortest_and_mean_A": [2.09, 2.19]}, {"pair": "Hf–Nb", "per_nm2": 29.3, "shortest_and_mean_A": [2.9, 3.33]}], "Bader_charge_of_the_electrode's_nearer_half_e_per_nm2": 1.6, "outermost_non-metals'_mean_Bader_charges_e": {"O": -1.32}, "search": "PET-MAD relaxed 192 structures, and DFT tried 4. In J/m² over the chosen one they had 0.57, 0.31, 0.40, 0.00 in r²SCAN+rVV10, roughly, and -0.11, -0.07, -0.04, 0.00 on PET-MAD."}}, "r²SCAN+rVV10_structure": {"formula": "O96Hf48Nb40N30", "cell_A": [[5.221, 0.0, 0.0], [0.0, 15.035, 0.0], [2.366, -4.624, 30.897]], "only_these_atoms_are_printed": "those from 0.7 Å inside the outermost cations' planes to 3.7 Å outside", "atoms_x_y_z_A": "Nb 4.42 4.54 -2.96; Nb 1.93 3.09 -2.93; Nb 1.86 6.11 -2.91; Nb 4.42 13.57 -2.90; Nb 4.39 10.62 -2.88; Nb 1.80 12.10 -2.88; Nb 4.46 1.47 -2.80; Nb 1.79 9.15 -2.77; Nb 4.40 7.66 -2.75; Nb 1.82 0.04 -2.74; O 3.51 12.15 -1.58; O 3.64 3.09 -1.55; O 0.93 10.67 -1.54; O 3.60 14.95 -1.53; O 3.53 9.17 -1.42; O 0.99 13.54 -1.39; Hf 2.42 7.51 -0.11; Hf 5.05 5.01 -0.08; Hf 5.07 14.99 -0.02; Hf 2.41 2.54 0.03; Hf 5.01 9.91 0.05; Hf 2.34 12.52 0.12; O 3.36 5.92 0.67; O 0.76 6.57 0.70; Hf 2.67 9.98 17.47; Hf 0.19 2.62 17.48; Hf 0.03 12.54 17.48; Hf 2.82 4.87 17.49; Hf 0.16 7.64 17.55; Hf 2.77 14.88 17.56; O 1.95 11.87 17.71; O 4.58 10.63 17.72; O 4.30 1.08 18.03; O 1.68 6.39 18.04; O 4.31 6.08 18.36; O 1.70 1.41 18.43; Nb 1.89 11.98 19.81; Nb 4.52 10.50 19.84; Nb 4.33 4.47 20.03; Nb 1.67 2.95 20.06; Nb 1.67 5.97 20.09; Nb 4.37 1.44 20.10; Nb 4.28 7.39 20.22; Nb 1.63 0.03 20.22; Nb 4.35 13.47 20.24; Nb 1.73 9.02 20.26"}}, "run_times": ["r²SCAN+rVV10 relaxation of the film's bulk crystal in VASP (12 atoms): 678 s on 32 vCPUs (AMD EPYC).", "r²SCAN+rVV10, PBEsol, LDA, RPBE, TASK band edges of the film's bulk crystal in VASP (12 atoms): 100 s on 32 vCPUs (AMD EPYC).", "HSE06 band edges of the film's bulk crystal in VASP (12 atoms): 1,671 s on 32 vCPUs (AMD EPYC).", "r²SCAN+rVV10 Berry phases and PBEsol optical permittivity of the film's bulk crystal in VASP (12 atoms): 1,045 s on 32 vCPUs (AMD EPYC).", "r²SCAN+rVV10 relaxation of an electrode's bulk crystal in VASP (8 atoms): 891 s on 16 vCPUs (AMD EPYC).", "search for an interface's structure with the learned potential PET-MAD, 2 runs (142 atoms): 1,040 to 1,153 s each on 32 vCPUs (AMD EPYC).", "first relaxation of a capacitor with the learned potential PET-MAD, 8 runs (178 to 214 atoms): 16 to 40 s each on 8 vCPUs (AMD EPYC, Intel Xeon).", "r²SCAN+rVV10 relaxation of a capacitor in VASP, with steps from PET-MAD, 9 runs (178 to 214 atoms): 2,169 to 5,931 s each on 32 vCPUs (AMD EPYC, Intel Xeon).", "r²SCAN+rVV10 single point of a capacitor in VASP, with Bader charges by critic2 (214 atoms): 2,537 s on 32 vCPUs (AMD EPYC).", "PBEsol, LDA, RPBE single points of a capacitor in VASP (214 atoms): 2,331 s on 32 vCPUs (AMD EPYC).", "PBEsol single point of a capacitor in VASP (214 atoms): 1,216 s on 32 vCPUs (Intel Xeon).", "r²SCAN+rVV10 single point of a capacitor with spin in VASP (214 atoms): 4,905 s on 32 vCPUs (AMD EPYC).", "TASK single point of a capacitor in VASP (214 atoms): 1,998 s on 32 vCPUs (AMD EPYC).", "r²SCAN+rVV10 band edges and Berry phase of a crystal that repeats the film's middle in VASP (12 atoms): 63 s on 32 vCPUs (Intel Xeon)."]}